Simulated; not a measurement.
{"material": "amorphous SiO₂/largely crystalline HfO₂ with an oxide layer of 75% B and 25% Ag", "family": "dipole layers between amorphous silica and largely crystalline hafnia", "design": {"dopant": "Ag", "codopant": "B", "share": 75}, "added_cations_1e14_per_cm2": {"Ag": 1.81, "B": 5.44}, "method": "Learned potentials made this structure. NEP89 quenched the two films, and PET-MAD relaxed them, and then, with every mass set to 25 u, melted the middle of the stack at 5000 K, held it at 3200 K for 4.5 ps, cooled it to 1400 K in 9 ps and then to 100 K, and relaxed it. r²SCAN at 500 eV (PAW, Γ point, dipole correction) then relaxed it for up to 12 steps, towards 0.12 eV/Å. Atoms tagged 0 stayed where the potentials put them, and those tagged 2 moved as one body. The undoped stacks' and crystalline oxides' values were calculated beforehand in the DFT code, with the same PAW files. A threshold shift is the vacuum step of a blank, which is the same stack with a layer of HfO₂, less this stack's.", "check_against_measurements": "This method missed its check: for six elements, differences between mean shifts were 0.32 V off, where 0.25 was allowed and predicting no change gives 0.44. That supports a large change's direction, and not its size. The other quantities are unchecked. No measured shift was compared for Ag. No measured shift was compared for B.", "limits": "There is no silicon channel, gate metal or fixed charge, and the layer was put at the interface by hand. The potentials have no explicit long-range electrostatics. PET-MAD's energies favour large dipoles more than r²SCAN's do, so it probably exaggerates differences between layers. The slab's free faces can set its gap. The melt's height is fixed by an assumed volume for each oxide, which the added thickness mostly repeats.", "note": "This is one small glass. Its step scatters from glass to glass by 0.6 to 1.2 V, depending on the layer, so only the mean of many is a prediction. A state's shares are as the DFT code divides it among the atoms, and another division would give other shares.", "zero_of_the_shifts": "The blank only adds HfO₂ to HfO₂, which should shift nothing, yet its vacuum step lies 0.26 ± 0.05 V from that of the stack with no layer, for an unknown cause. So the zero of these shifts is unsure by about that much, and those from the blank were mostly more negative than the measured ones.", "threshold_shift_of_all_cells_V": {"mean": -0.613, "standard_error": 0.095, "cells": 127, "mean_from_the_stack_with_no_layer": -0.352}, "r2SCAN": {"vacuum_step_hafnia_less_silica_eV": 0.926, "slab_gap_eV": 1.89, "highest_filled_state_shares": {"O": 0.38, "Si": 0.0, "Hf": 0.04, "B": 0.0, "Ag": 0.58}, "lowest_empty_state_shares": {"O": 0.52, "Si": 0.14, "Hf": 0.0, "B": 0.0, "Ag": 0.34}, "threshold_shift_V": -2.929, "largest_force_left_eV_per_angstrom": 0.084, "dopants": {"Ag": {"effective_coordination_number": 3.39, "oxygen_bond_angstrom": 2.376, "share_of_its_oxygens_on_Si": 0.43, "share_of_its_oxygens_on_Hf": 0.57}, "B": {"effective_coordination_number": 2.92, "oxygen_bond_angstrom": 1.374, "share_of_its_oxygens_on_Si": 0.25, "share_of_its_oxygens_on_Hf": 0.75}}, "Si_O_Si_bridges": 44, "oxygens_on_one_Si": 8, "O_O_bonds": 0}, "structure_from_the_learned_potentials": {"cell_angstrom": [10.5, 10.5, 29.0], "elements": "O O Si O Si Si Si O O O O Si O O O O O O O Si O Si O Si O Si Si O O Si O Si O O O O O Si O O Si O Si Si O O Si O O O O Si Si O O O Si O Si O O O O O O O O Si O Si Si O Hf O O Hf O Hf O O Hf O Hf O O O O O Hf Hf O O Hf O O O O Hf O O Hf O O O O O O O Hf Hf O O O O Hf O Hf O Hf Hf O O Hf Hf Hf O O Hf O O Hf O Hf O O O O Hf O Hf O O O O B O Ag B O B O O O Ag B O O B O O B O", "tags": "011100011011011010010101011011011011110001000101111110110001100010011101221111111222212112211211212112111122122121222221122211212222211122112121111111111111111111", "positions_angstrom": [[1.367, 3.552, 9.105], [1.574, 4.922, 11.38], [6.795, 5.045, 9.623], [4.737, 4.591, 12.025], [2.68, 0.043, 7.31], [1.785, 3.06, 7.609], [7.221, 2.867, 5.994], [3.982, 9.706, 12.981], [8.684, 8.533, 10.687], [1.906, 1.447, 7.542], [6.092, 9.11, 11.396], [4.682, 8.594, 12.043], [5.672, 4.278, 8.697], [0.355, 8.623, 14.041], [5.116, 7.197, 12.761], [3.459, 10.0, 8.656], [10.269, 0.842, 13.673], [0.466, 3.497, 6.684], [2.461, 7.602, 8.636], [0.915, 1.833, 13.086], [6.526, 1.433, 5.592], [1.216, 6.248, 12.244], [8.234, 2.994, 7.346], [7.448, 9.574, 10.684], [9.153, 5.465, 6.616], [5.707, 5.854, 12.105], [7.597, 9.746, 14.612], [6.089, 9.77, 6.826], [7.633, 0.589, 11.303], [6.787, 1.309, 12.568], [8.081, 5.749, 8.934], [10.318, 8.641, 10.751], [0.744, 2.343, 11.517], [5.876, 3.805, 6.207], [7.653, 2.619, 12.909], [0.343, 7.184, 11.219], [6.083, 6.166, 10.536], [1.688, 3.433, 10.741], [10.291, 7.312, 7.929], [7.688, 7.738, 7.404], [4.943, 3.433, 7.517], [8.514, 9.37, 13.316], [8.811, 6.591, 7.737], [9.366, 3.856, 6.464], [3.839, 0.305, 6.162], [3.713, 8.349, 10.774], [5.399, 0.698, 6.559], [3.183, 2.874, 11.074], [9.458, 4.35, 12.421], [7.069, 5.328, 12.825], [2.42, 7.078, 12.92], [10.158, 4.393, 13.926], [7.906, 4.059, 12.234], [5.242, 8.067, 8.616], [7.458, 3.92, 10.635], [0.769, 3.192, 13.967], [3.756, 8.474, 9.188], [8.5, 3.417, 5.074], [6.584, 8.789, 7.994], [5.401, 1.868, 11.931], [0.479, 5.824, 13.702], [1.533, 9.385, 7.013], [3.312, 3.668, 7.307], [7.314, 9.8, 9.043], [6.606, 0.363, 13.889], [0.505, 9.265, 9.406], [5.182, 1.82, 7.749], [10.087, 9.77, 13.288], [6.162, 3.117, 17.643], [4.301, 3.048, 12.246], [1.046, 8.33, 8.192], [0.147, 9.814, 11.773], [8.426, 9.72, 22.391], [4.928, 0.655, 23.919], [10.175, 8.495, 18.964], [10.194, 0.143, 19.769], [2.183, 7.165, 19.317], [4.898, 1.31, 17.67], [5.428, 9.844, 17.211], [8.384, 9.814, 20.302], [10.287, 3.588, 19.201], [10.174, 5.587, 22.11], [1.422, 4.468, 22.395], [3.176, 0.332, 22.107], [3.175, 5.579, 22.101], [4.337, 5.997, 17.307], [10.176, 0.337, 22.099], [2.188, 6.018, 16.049], [1.888, 7.577, 14.806], [6.676, 7.055, 23.492], [1.424, 0.654, 23.92], [9.055, 7.396, 15.802], [7.388, 2.843, 19.303], [1.422, 3.096, 23.87], [6.957, 6.242, 16.198], [5.971, 3.508, 15.007], [4.921, 3.097, 23.874], [9.482, 8.89, 17.11], [3.174, 3.053, 21.913], [4.79, 9.962, 20.395], [5.557, 7.836, 16.994], [8.423, 5.907, 23.926], [2.568, 9.774, 14.828], [1.049, 1.845, 19.94], [1.604, 9.862, 20.341], [3.22, 0.099, 18.509], [10.175, 8.31, 21.913], [6.675, 8.308, 21.909], [6.601, 9.508, 19.375], [10.176, 7.057, 23.498], [4.926, 5.906, 23.915], [8.545, 3.601, 17.819], [10.176, 3.061, 21.912], [5.089, 7.938, 18.954], [3.176, 7.052, 23.488], [3.176, 8.305, 21.905], [10.177, 1.804, 23.493], [6.677, 0.336, 22.102], [6.676, 1.802, 23.497], [2.882, 1.323, 20.129], [4.009, 2.529, 19.114], [8.427, 0.654, 23.919], [1.425, 9.719, 22.391], [3.176, 1.802, 23.498], [0.356, 6.701, 19.828], [0.536, 2.623, 17.527], [8.425, 8.349, 23.865], [3.3, 8.758, 19.571], [4.925, 8.347, 23.863], [8.428, 3.096, 23.867], [4.925, 4.464, 22.395], [6.676, 5.583, 22.103], [8.426, 4.471, 22.397], [3.967, 2.935, 13.812], [6.523, 0.957, 18.984], [7.547, 8.467, 17.891], [1.428, 8.347, 23.864], [4.927, 9.718, 22.391], [1.123, 8.951, 16.428], [7.372, 4.182, 16.284], [1.428, 5.906, 23.921], [9.055, 1.824, 19.638], [6.67, 3.057, 21.916], [9.006, 4.314, 15.036], [7.745, 7.246, 15.642], [4.411, 1.908, 15.871], [7.77, 1.895, 9.336], [4.803, 2.801, 14.932], [8.449, 4.286, 20.3], [2.959, 10.37, 13.63], [10.272, 0.334, 17.752], [1.242, 4.688, 20.294], [6.884, 8.288, 15.101], [3.201, 4.714, 18.86], [1.644, 10.087, 15.871], [8.501, 10.207, 15.836], [1.382, 0.881, 16.126], [3.433, 6.42, 16.412], [10.194, 5.577, 18.501], [3.844, 7.63, 15.741], [0.539, 1.359, 17.137], [2.314, 0.952, 13.123]]}, "structure_after_r2SCAN": {"cell_angstrom": [10.5, 10.5, 29.0], "elements": "O O Si O Si Si Si O O O O Si O O O O O O O Si O Si O Si O Si Si O O Si O Si O O O O O Si O O Si O Si Si O O Si O O O O Si Si O O O Si O Si O O O O O O O O Si O Si Si O Hf O O Hf O Hf O O Hf O Hf O O O O O Hf Hf O O Hf O O O O Hf O O Hf O O O O O O O Hf Hf O O O O Hf O Hf O Hf Hf O O Hf Hf Hf O O Hf O O Hf O Hf O O O O Hf O Hf O O O O B O Ag B O B O O O Ag B O O B O O B O", "tags": "011100011011011010010101011011011011110001000101111110110001100010011101221111111222212112211211212112111122122121222221122211212222211122112121111111111111111111", "positions_angstrom": [[1.367, 3.552, 9.105], [1.632, 5.036, 11.359], [6.782, 5.069, 9.628], [4.754, 4.7, 11.976], [2.68, 0.043, 7.31], [1.785, 3.06, 7.609], [7.221, 2.867, 5.994], [3.979, 9.814, 12.933], [8.684, 8.579, 10.71], [1.906, 1.447, 7.542], [6.077, 9.204, 11.378], [4.678, 8.673, 12.04], [5.672, 4.278, 8.697], [0.432, 8.766, 13.971], [5.156, 7.289, 12.749], [3.459, 10.0, 8.656], [10.293, 0.972, 13.639], [0.466, 3.497, 6.684], [2.461, 7.602, 8.636], [0.947, 1.958, 13.079], [6.526, 1.433, 5.592], [1.277, 6.353, 12.269], [8.234, 2.994, 7.346], [7.451, 9.628, 10.684], [9.153, 5.465, 6.616], [5.736, 5.949, 12.083], [7.599, 9.926, 14.582], [6.089, 9.77, 6.826], [7.654, 0.66, 11.261], [6.808, 1.421, 12.51], [8.081, 5.749, 8.934], [10.318, 8.704, 10.776], [0.765, 2.456, 11.505], [5.876, 3.805, 6.207], [7.713, 2.696, 12.874], [0.39, 7.274, 11.238], [6.097, 6.234, 10.501], [1.717, 3.535, 10.74], [10.291, 7.312, 7.929], [7.688, 7.738, 7.404], [4.943, 3.433, 7.517], [8.539, 9.513, 13.311], [8.811, 6.591, 7.737], [9.366, 3.856, 6.464], [3.839, 0.305, 6.162], [3.719, 8.374, 10.77], [5.399, 0.698, 6.559], [3.217, 2.975, 11.016], [9.501, 4.445, 12.364], [7.106, 5.428, 12.784], [2.471, 7.19, 12.952], [10.182, 4.508, 13.886], [7.946, 4.151, 12.228], [5.242, 8.067, 8.616], [7.47, 3.973, 10.636], [0.808, 3.321, 13.942], [3.756, 8.474, 9.188], [8.5, 3.417, 5.074], [6.584, 8.789, 7.994], [5.448, 2.001, 11.848], [0.5, 5.927, 13.678], [1.533, 9.385, 7.013], [3.312, 3.668, 7.307], [7.314, 9.8, 9.043], [6.583, 0.48, 13.81], [0.505, 9.265, 9.406], [5.182, 1.82, 7.749], [10.111, 9.902, 13.265], [6.174, 3.394, 17.558], [4.331, 3.156, 12.192], [1.046, 8.33, 8.192], [0.112, 9.943, 11.723], [8.451, 10.114, 22.293], [4.953, 1.05, 23.82], [10.199, 8.844, 18.917], [10.217, 0.513, 19.684], [2.175, 7.542, 19.22], [4.939, 1.552, 17.644], [5.448, 10.07, 17.229], [8.419, 10.179, 20.209], [10.294, 3.932, 19.089], [10.198, 5.982, 22.011], [1.446, 4.863, 22.297], [3.201, 0.726, 22.008], [3.199, 5.974, 22.002], [4.431, 6.204, 17.298], [10.201, 0.732, 22.0], [2.265, 6.21, 16.066], [1.958, 7.779, 14.846], [6.701, 7.45, 23.393], [1.449, 1.048, 23.821], [9.074, 7.669, 15.77], [7.393, 3.179, 19.245], [1.446, 3.49, 23.771], [7.005, 6.458, 16.166], [5.983, 3.695, 14.893], [4.946, 3.492, 23.775], [9.476, 9.173, 17.088], [3.198, 3.448, 21.815], [4.812, 10.345, 20.292], [5.615, 8.066, 17.048], [8.448, 6.302, 23.827], [2.627, 9.982, 14.827], [1.078, 2.234, 19.802], [1.634, 10.252, 20.248], [3.228, 0.45, 18.426], [10.199, 8.705, 21.814], [6.7, 8.703, 21.81], [6.624, 9.81, 19.363], [10.2, 7.452, 23.399], [4.95, 6.301, 23.816], [8.549, 3.938, 17.749], [10.201, 3.456, 21.813], [5.096, 8.206, 18.975], [3.201, 7.447, 23.39], [3.2, 8.7, 21.806], [10.201, 2.198, 23.395], [6.702, 0.731, 22.003], [6.701, 2.196, 23.398], [2.9, 1.687, 20.048], [4.135, 2.826, 19.096], [8.451, 1.049, 23.821], [1.45, 10.114, 22.292], [3.2, 2.197, 23.399], [0.353, 7.028, 19.749], [0.512, 2.923, 17.385], [8.449, 8.744, 23.766], [3.303, 9.096, 19.525], [4.949, 8.742, 23.764], [8.452, 3.49, 23.768], [4.949, 4.859, 22.296], [6.701, 5.978, 22.005], [8.45, 4.866, 22.298], [3.979, 3.04, 13.744], [6.599, 1.249, 18.897], [7.56, 8.7, 17.879], [1.452, 8.742, 23.765], [4.951, 10.113, 22.292], [1.122, 9.201, 16.376], [7.363, 4.404, 16.217], [1.452, 6.301, 23.822], [9.081, 2.189, 19.552], [6.695, 3.452, 21.818], [8.995, 4.449, 14.943], [7.77, 7.474, 15.62], [4.464, 2.073, 15.81], [8.142, 1.984, 9.44], [4.838, 2.956, 14.865], [8.48, 4.651, 20.195], [2.988, 10.513, 13.602], [10.261, 0.636, 17.654], [1.249, 5.056, 20.19], [6.886, 8.493, 15.076], [3.204, 5.025, 18.863], [1.665, 10.333, 15.833], [8.472, 10.467, 15.789], [1.391, 1.132, 16.039], [3.513, 6.63, 16.422], [10.203, 5.945, 18.387], [3.888, 7.853, 15.754], [0.528, 1.652, 17.027], [2.34, 1.076, 13.065]]}, "run_times": ["melt and quench of 2 cells with the learned potential PET-MAD, 64 runs (162 atoms): 2,825 to 5,617 s each on 4 vCPUs (AMD EPYC, Intel Xeon).", "r²SCAN relaxation, 127 runs (162 atoms): 125 to 1,172 s each on 16 vCPUs (AMD EPYC, Intel Xeon).", "HSE06 single point, 4 runs (162 atoms): 470 to 717 s each on 16 vCPUs (AMD EPYC, Intel Xeon)."]}